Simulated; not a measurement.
{"series": "A free film of a compound in the phase polar orthorhombic (Pca2₁) with (011) faces, 7 layers of cations thick, at its crystal's own lattice, bare", "what_changes": "the compound", "about": "These values are gathered from the members' own records, and the series may have further members that aren't given here. A pair of members is compared in the methods that have both. The methods disagree on it if two put it in opposite orders, each by more than any stated margin, and it's otherwise too close to tell if one is within that margin. Signs are counted likewise. A percentage is null where the mean size is within the margin. Agreement between methods doesn't show that they're right.", "quantities": [{"quantity": "the film's energy over the compound's usual crystal, in meV per cation", "methods_and_checks": ["Single points, in VASP unless another code is named, on r²SCAN+rVV10 structures that the learned potential PET-MAD searched, at 0 K with static nuclei. One-shot HSE06 is HSE06's energy and levels on r²SCAN+rVV10's orbitals, without self-consistency. r²SCAN+rVV10's bare surface energies, as means over Wulff shapes, against 17 measured on oxides, nearly all by calorimetry on powders: 28% off on average (our mark is 25%), and 7 are too large in size; the changes between them are 79% off (mark 50%), and 37 of 49 go the right way. This missed our marks. The measurements disagree too: monoclinic ZrO2 has 3.45 J/m² by its heat of solution (Radha et al., 2009), and 1.93 by that of adsorbing water (Drazin and Castro, 2015). r²SCAN+rVV10's shifts of the outer atoms, against 18 from diffraction on TiO2, Al2O3, MgO and ZnO: 64% off on average (our mark is 40%), and 12 are too large in size; 16 of 18 have the right sign. This missed our marks. A search with twice the effort, from another seed, found a lower form, by over 0.02 J/m², in 0 of 40 bare films that keep their phase. The largest gain was 0.00 J/m², or 0% of their mean surface energy. The records give the forms so found, but a film with no such start may have missed as much."], "members": [{"member": "HfO2", "note": "A film that we count as having left this phase is 0.13 J/m² lower in r²SCAN+rVV10. Its faces have over 11 μC/cm² of uncancelled charge. Any faces with which it leaves its phase are passed over, so its faces needn't be those that it has at other thicknesses.", "r²SCAN+rVV10": 764.1, "r²SCAN": 694.1, "PBEsol": 650.8, "LDA": 715.2, "one-shot HSE06": 653.5, "HSE06": 651.6}, {"member": "ZrO2", "note": "A film that we count as having left this phase is 0.17 J/m² lower in r²SCAN+rVV10. Its faces have over 11 μC/cm² of uncancelled charge. Any faces with which it leaves its phase are passed over, so its faces needn't be those that it has at other thicknesses.", "r²SCAN+rVV10": 692.6, "r²SCAN": 626.6, "PBEsol": 594.2, "LDA": 658.9, "one-shot HSE06": 600.8, "HSE06": 600.2}, {"member": "Hf0.5Zr0.5O2", "note": "A film that we count as having left this phase is 0.13 J/m² lower in r²SCAN+rVV10. Its faces have over 11 μC/cm² of uncancelled charge. Any faces with which it leaves its phase are passed over, so its faces needn't be those that it has at other thicknesses.", "r²SCAN+rVV10": 720.3, "r²SCAN": 652.2, "PBEsol": 616.3, "LDA": 680.2, "one-shot HSE06": 619.1, "HSE06": 617.4}], "agreement": {"margin": 3.0, "all methods": {"on_each_member's_sign": {"agree": 3, "disagree": 0}, "on_each_pair's_order": {"agree": 3, "disagree": 0}}, "r²SCAN against r²SCAN+rVV10": {"on_each_member's_sign": {"agree": 3, "disagree": 0}, "on_each_pair's_order": {"agree": 3, "disagree": 0}, "mean_difference": -68.0, "mean_absolute_difference_as_percent_of_the_mean_size": 9.4, "mean_absolute_difference_in_changes_between_members_as_percent_of_their_mean_size": 5.6}, "PBEsol against r²SCAN+rVV10": {"on_each_member's_sign": {"agree": 3, "disagree": 0}, "on_each_pair's_order": {"agree": 3, "disagree": 0}, "mean_difference": -105.0, "mean_absolute_difference_as_percent_of_the_mean_size": 14.5, "mean_absolute_difference_in_changes_between_members_as_percent_of_their_mean_size": 20.8}, "LDA against r²SCAN+rVV10": {"on_each_member's_sign": {"agree": 3, "disagree": 0}, "on_each_pair's_order": {"agree": 3, "disagree": 0}, "mean_difference": -40.9, "mean_absolute_difference_as_percent_of_the_mean_size": 5.6, "mean_absolute_difference_in_changes_between_members_as_percent_of_their_mean_size": 21.3}, "one-shot HSE06 against r²SCAN+rVV10": {"on_each_member's_sign": {"agree": 3, "disagree": 0}, "on_each_pair's_order": {"agree": 3, "disagree": 0}, "mean_difference": -101.0, "mean_absolute_difference_as_percent_of_the_mean_size": 13.9, "mean_absolute_difference_in_changes_between_members_as_percent_of_their_mean_size": 26.3}, "HSE06 against r²SCAN+rVV10": {"on_each_member's_sign": {"agree": 3, "disagree": 0}, "on_each_pair's_order": {"agree": 3, "disagree": 0}, "mean_difference": -103.0, "mean_absolute_difference_as_percent_of_the_mean_size": 14.1, "mean_absolute_difference_in_changes_between_members_as_percent_of_their_mean_size": 28.1}}}, {"quantity": "the film's gap, in eV", "methods_and_checks": ["Single points, in VASP unless another code is named, on r²SCAN+rVV10 structures that the learned potential PET-MAD searched, at 0 K with static nuclei. One-shot HSE06 is HSE06's energy and levels on r²SCAN+rVV10's orbitals, without self-consistency. The crystals' ionisation energies in HSE06, one-shot or self-consistent, against 9 from photoemission on oxides and GaN: 7% off on average (our mark is 10%), and 3 are too large in size; the changes between them are 71% off (mark 50%), and 24 of 27 go the right way. This missed our marks. A search with twice the effort, from another seed, found a lower form, by over 0.02 J/m², in 0 of 40 bare films that keep their phase. The largest gain was 0.00 J/m², or 0% of their mean surface energy. The records give the forms so found, but a film with no such start may have missed as much. One-shot gaps are wider than self-consistent ones by 10% in TiO2, 32% in CeO2, and within 5% of them in our other compounds that had both."], "members": [{"member": "HfO2", "note": "A film that we count as having left this phase is 0.13 J/m² lower in r²SCAN+rVV10. Its faces have over 11 μC/cm² of uncancelled charge. Any faces with which it leaves its phase are passed over, so its faces needn't be those that it has at other thicknesses.", "r²SCAN+rVV10": 2.5, "one-shot HSE06": 3.52, "HSE06": 3.27}, {"member": "ZrO2", "note": "A film that we count as having left this phase is 0.17 J/m² lower in r²SCAN+rVV10. Its faces have over 11 μC/cm² of uncancelled charge. Any faces with which it leaves its phase are passed over, so its faces needn't be those that it has at other thicknesses.", "r²SCAN+rVV10": 2.74, "one-shot HSE06": 3.87, "HSE06": 3.6}, {"member": "Hf0.5Zr0.5O2", "note": "A film that we count as having left this phase is 0.13 J/m² lower in r²SCAN+rVV10. Its faces have over 11 μC/cm² of uncancelled charge. Any faces with which it leaves its phase are passed over, so its faces needn't be those that it has at other thicknesses.", "r²SCAN+rVV10": 2.74, "one-shot HSE06": 3.86, "HSE06": 3.59}], "agreement": {"margin": 0.05, "all methods": {"on_each_member's_sign": {"agree": 3, "disagree": 0}, "on_each_pair's_order": {"agree": 2, "disagree": 0, "too_close_to_tell": 1}}, "one-shot HSE06 against r²SCAN+rVV10": {"on_each_member's_sign": {"agree": 3, "disagree": 0}, "on_each_pair's_order": {"agree": 2, "disagree": 0, "too_close_to_tell": 1}, "mean_difference": 1.09, "mean_absolute_difference_as_percent_of_the_mean_size": 41.0, "mean_absolute_difference_in_changes_between_members_as_percent_of_their_mean_size": 45.8}, "HSE06 against r²SCAN+rVV10": {"on_each_member's_sign": {"agree": 3, "disagree": 0}, "on_each_pair's_order": {"agree": 2, "disagree": 0, "too_close_to_tell": 1}, "mean_difference": 0.827, "mean_absolute_difference_as_percent_of_the_mean_size": 31.1, "mean_absolute_difference_in_changes_between_members_as_percent_of_their_mean_size": 37.5}}}, {"quantity": "the vacuum's level beside the polarisation's negative face, over that beside its positive one, in eV", "methods_and_checks": ["Single points, in VASP unless another code is named, on r²SCAN+rVV10 structures that the learned potential PET-MAD searched, at 0 K with static nuclei. One-shot HSE06 is HSE06's energy and levels on r²SCAN+rVV10's orbitals, without self-consistency. It hasn't been checked against measurements. A search with twice the effort, from another seed, found a lower form, by over 0.02 J/m², in 0 of 40 bare films that keep their phase. The largest gain was 0.00 J/m², or 0% of their mean surface energy. The records give the forms so found, but a film with no such start may have missed as much."], "members": [{"member": "HfO2", "note": "A film that we count as having left this phase is 0.13 J/m² lower in r²SCAN+rVV10. Its faces have over 11 μC/cm² of uncancelled charge. Any faces with which it leaves its phase are passed over, so its faces needn't be those that it has at other thicknesses.", "r²SCAN+rVV10": 2.06, "r²SCAN": 2.07, "PBEsol": 1.88, "LDA": 1.86}, {"member": "ZrO2", "note": "A film that we count as having left this phase is 0.17 J/m² lower in r²SCAN+rVV10. Its faces have over 11 μC/cm² of uncancelled charge. Any faces with which it leaves its phase are passed over, so its faces needn't be those that it has at other thicknesses.", "r²SCAN+rVV10": 1.62, "r²SCAN": 1.64, "PBEsol": 1.48, "LDA": 1.49}, {"member": "Hf0.5Zr0.5O2", "note": "A film that we count as having left this phase is 0.13 J/m² lower in r²SCAN+rVV10. Its faces have over 11 μC/cm² of uncancelled charge. Any faces with which it leaves its phase are passed over, so its faces needn't be those that it has at other thicknesses.", "r²SCAN+rVV10": 1.82, "r²SCAN": 1.82, "PBEsol": 1.66, "LDA": 1.66}], "agreement": {"margin": 0.05, "all methods": {"on_each_member's_sign": {"agree": 3, "disagree": 0}, "on_each_pair's_order": {"agree": 3, "disagree": 0}}, "r²SCAN against r²SCAN+rVV10": {"on_each_member's_sign": {"agree": 3, "disagree": 0}, "on_each_pair's_order": {"agree": 3, "disagree": 0}, "mean_difference": 0.01, "mean_absolute_difference_as_percent_of_the_mean_size": 0.5, "mean_absolute_difference_in_changes_between_members_as_percent_of_their_mean_size": 4.5}, "PBEsol against r²SCAN+rVV10": {"on_each_member's_sign": {"agree": 3, "disagree": 0}, "on_each_pair's_order": {"agree": 3, "disagree": 0}, "mean_difference": -0.16, "mean_absolute_difference_as_percent_of_the_mean_size": 8.7, "mean_absolute_difference_in_changes_between_members_as_percent_of_their_mean_size": 9.1}, "LDA against r²SCAN+rVV10": {"on_each_member's_sign": {"agree": 3, "disagree": 0}, "on_each_pair's_order": {"agree": 3, "disagree": 0}, "mean_difference": -0.163, "mean_absolute_difference_as_percent_of_the_mean_size": 8.9, "mean_absolute_difference_in_changes_between_members_as_percent_of_their_mean_size": 15.9}}}, {"quantity": "the polar shift in the film's middle, as a percentage of the crystal's", "methods_and_checks": ["Single points, in VASP unless another code is named, on r²SCAN+rVV10 structures that the learned potential PET-MAD searched, at 0 K with static nuclei. One-shot HSE06 is HSE06's energy and levels on r²SCAN+rVV10's orbitals, without self-consistency. It hasn't been checked against measurements. A search with twice the effort, from another seed, found a lower form, by over 0.02 J/m², in 0 of 40 bare films that keep their phase. The largest gain was 0.00 J/m², or 0% of their mean surface energy. The records give the forms so found, but a film with no such start may have missed as much."], "members": [{"member": "HfO2", "note": "A film that we count as having left this phase is 0.13 J/m² lower in r²SCAN+rVV10. Its faces have over 11 μC/cm² of uncancelled charge. Any faces with which it leaves its phase are passed over, so its faces needn't be those that it has at other thicknesses.", "r²SCAN+rVV10": 67.0}, {"member": "ZrO2", "note": "A film that we count as having left this phase is 0.17 J/m² lower in r²SCAN+rVV10. Its faces have over 11 μC/cm² of uncancelled charge. Any faces with which it leaves its phase are passed over, so its faces needn't be those that it has at other thicknesses.", "r²SCAN+rVV10": 63.0}, {"member": "Hf0.5Zr0.5O2", "note": "A film that we count as having left this phase is 0.13 J/m² lower in r²SCAN+rVV10. Its faces have over 11 μC/cm² of uncancelled charge. Any faces with which it leaves its phase are passed over, so its faces needn't be those that it has at other thicknesses.", "r²SCAN+rVV10": 64.0}]}]}